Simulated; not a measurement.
{"formula": "FrCu(SO4)2", "space_group": "P-1", "property": "refractive index and optical absorption", "method": {"name": "r²SCAN by independent particles, moved to HSE06's gap, without excitons, local fields, phonons or spin–orbit coupling", "program": "dft"}, "notes": ["Local fields, which are strong in a molecule or a molecular ion, would lower the index most along its bonds, and can halve the birefringence.", "The onsets share the error of HSE06's gap. In our one test on a compound with trivalent Cu, Ag or Au, the mixed-valent AgO, HSE06's gap was a few tenths of an eV narrower than the measured one, though it often overstates other metals' gaps between d levels.", "Coordinates of k are in the reciprocal axes of the conventional cell.", "The remaining notes are on the crystal's structure and ground state.", "Nearly all the compounds of Fr from which the hull is built are copies of like elements' compounds, so a missing competing phase is likelier than usual.", "r²SCAN binds monovalent Cu in oxides too weakly against divalent Cu and the metal, by about 0.1 eV for each Cu atom in our test against measurement. So it makes Cu₂O unstable against CuO and Cu, though the real one is stable.", "In our tests on oxides and fluorides of Cu or Ag that is beyond divalent, the gap in r²SCAN was typically 45 to 65% narrower than HSE06's, which may itself be too wide."], "caution": "Some of these results are doubtful; see the notes after them.", "structure": {"cell": {"a": 4.334, "b": 5.189, "c": 9.344, "alpha": 71.11, "beta": 85.46, "gamma": 69.74}, "sites": [["Fr", "1a", 0, 0, 0], ["Cu", "1g", 0, 0.5, 0.5], ["S", "2i", 0.409, 0.6661, 0.6889], ["O", "2i", 0.1976, 0.7176, 0.5548], ["O", "2i", 0.2458, 0.5334, 0.3277], ["O", "2i", 0.3062, 0.5069, 0.8317], ["O", "2i", 0.5927, 0.0501, 0.3192]], "relaxed_in": "r²SCAN", "starting_structure": "a guess, made by putting other elements into another crystal's structure, with its cell estimated from like compounds, by learned potentials and a fit to DFT's volumes"}, "values": {"refractive_index_at_long_wavelengths": 2.04, "electronic_permittivity": 4.17, "refractive_index_at_589_nm": 2.64, "refractive_index_at_589_nm_by_polarisation": {"at 57° from b": 1.67, "at 39° from a": 2.8, "at 35° from b": 3.21}, "birefringence_at_long_wavelengths": 0.644, "birefringence_at_589_nm": 1.54, "abbe_number": null, "onset_of_direct_absorption_at_1_per_μm_eV": 2.24, "onset_above_band_gap_eV": 0.03, "onset_of_direct_absorption_at_10_per_μm_eV": 2.4, "direct_absorption_at_589_nm_per_μm": 0, "efficiency_of_an_ideal_solar_cell_0.5_μm_thick_by_direct_absorption_percent": 17.3}, "ground_state": {"method": "r²SCAN", "program": "dft", "energy_above_hull_meV_per_atom": 31, "magnetic_order": "none"}, "notes_on_the_results": {"notes": ["The shift to HSE06's gap, of 1.05 eV, is probably set by d or f levels. It would then be false for the other transitions, and this spectrum far from the real one.", "Every transition is moved up by 1.05 eV, which makes the least direct gap 2.24 eV, as in HSE06. The band gap in HSE06 is 2.21 eV, and without phonons nothing is absorbed between the two.", "The transition across r²SCAN's least direct gap, at the zone-boundary point k = (0, 0.5, 0.5), is forbidden or nearly so: its Kane energy 2|p|²/m is under 0.01 eV. No transition at that point up to 3.0 eV higher has a mean Kane energy of 1 eV.", "Some polarisation reaches 1 per μm at 2.24 eV, and at 2.53 eV all of them do, a spread of 0.29 eV. The first polarisation lies at 22° from b and the last at 59° from b, 81° apart.", "Up to 9 eV, the mean ε₂, smoothed by 0.1 eV, has 5 peaks, of which the lowest in energy and the most prominent are 11 at 2.7 eV, 1.4 at 3.2 eV, 2.2 at 4.2 eV and 0.95 at 5.3 eV.", "The mean index rises by 0.6251 from 656 to 486 nm, for an Abbe number of 2.6, which doesn't count, since the crystal absorbs at or near those wavelengths.", "Sunlight (AM1.5G) offers 10.4 mA/cm² above the band gap of 2.21 eV, of which a film 500 nm thick on a mirror, with no reflection at its front, absorbs 9.8. With only the radiative loss of a perfect absorber with that gap, a film's efficiency would be 17.3%.", "If this gap lies between the filled and the empty d levels of Cu, HSE06 may overstate it, since in pyrite it sets such levels over 1 eV farther apart than GW does (Zhang and Jiang, 2021, Front. Chem. 9, 747972). The onsets would then be too high, and the index too low.", "In hindsight, the test on AgO probably shows no error of HSE06's.", "The remaining notes are on the crystal's structure and ground state.", "The crystal's relaxation moved far from the starting structure."], "on_the_method": {"known_error": "In our test on pyrite, in which so large a shift was set by d levels, this method put the edge of absorption over 1 eV too high."}}, "run_times": {"this_property": ["HSE06 single point with band energies (12 atoms, 90 k-points, bands at 6 k-points): 37 s on 16 vCPUs (Intel Xeon).", "r²SCAN single point with independent-particle optics, 2 runs (12 atoms, 105 k-points): 57 s (1 k-point for the optics, 17 empty bands) and 8.5 min (40 empty bands, k·p interpolation between the k-points) on 4 vCPUs (Intel Xeon).", "Together these used 48 vCPU-minutes."]}}